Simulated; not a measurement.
{"formula": "V2Mn4GeSi", "space_group": "P4/mmm", "property": "relaxed structure and formation energy", "method": {"name": "r²SCAN", "program": "dft", "known_error": "On magnetic metals in our tests, it missed measured formation enthalpies by 0.08 eV per atom and volumes by 2% on average. Its competing phases and elements may have used any of our builds. Put on one zero, their energies agreed within 0.13 meV per atom in nine of ten, but about one magnetic run in fifty ended in another state."}, "notes": ["A learned potential took the relaxation's first steps, and DFT finished it. No distortion of lower symmetry was looked for, except any that an order of spins or orbitals brings, so the crystal may be unstable against one.", "The hull is built from a list of measured and predicted phases of these elements, in the same method. Most of those were relaxed by a learned potential and then loosely by DFT, which in a few left the potential's cell as it was.", "In our tests the cohesive energies of 22 transition metals missed by 0.4 eV per atom on average, and a compound carries its elements' errors in proportion.", "The states at the Fermi level are averaged over about 0.1 eV.", "A label such as V1 counts that element's sites, in the structure's order.", "Our list of phases has no other structure of this formula, so none was compared.", "r²SCAN can give a metal moments that are too large, or that the real one lacks, and can choose the wrong order.", "r²SCAN's large moments on Mn made several metals' volumes over 5% too large in our tests."], "structure": {"cell": {"a": 4.232, "c": 6.011}, "sites": [["V", "1a", 0, 0, 0], ["V", "1d", 0.5, 0.5, 0.5], ["Mn", "4i", 0, 0.5, 0.2453], ["Ge", "1b", 0, 0, 0.5], ["Si", "1c", 0.5, 0.5, 0]], "relaxed_in": "r²SCAN", "before_relaxation": {"source": "a calculated one from the Open Quantum Materials Database", "space_group": "P4/mmm", "cell": {"a": 4.027, "c": 5.698}, "sites": [["V", "1a", 0, 0, 0], ["V", "1d", 0.5, 0.5, 0.5], ["Mn", "4i", 0, 0.5, 0.2455], ["Ge", "1b", 0, 0, 0.5], ["Si", "1c", 0.5, 0.5, 0]]}}, "values": {"formation_energy_eV_per_atom": -0.296, "energy_above_hull_meV_per_atom": 30, "cohesive_energy_eV_per_atom": 4.15, "band_gap_eV": 0.0, "states_at_fermi_level_per_eV_per_atom": 0.33, "unenhanced_sommerfeld_coefficient_mJ_per_K2_per_mol_of_atoms": 0.79, "density_g_per_cm3": 6.51, "volume_Å3_per_atom": 13.46, "magnetic_order": "ferrimagnetic", "kind_of_order_is_decided_in_this_method": true, "net_moment_μB_per_formula_unit": 9.74, "dimensions_of_bonding": 3, "is_polar": false, "nearest_neighbours_Å": {"Mn–Si": 2.58, "V–Mn": 2.58, "Mn–Ge": 2.61}, "neighbours": {"V1": "8 Mn at 2.58 Å, 4 Si at 2.99 Å and 2 Ge at 3.01 Å", "V2": "8 Mn at 2.61 Å, 4 Ge at 2.99 Å and 2 Si at 3.01 Å", "Mn": "4 V (2 at 2.58 and 2 at 2.61 Å), 2 Si at 2.58 Å, 2 Ge at 2.61 Å and 6 Mn (1 at 2.95, 4 at 2.99 and 1 at 3.06 Å)", "Ge": "8 Mn at 2.61 Å and 6 V (4 at 2.99 and 2 at 3.01 Å)", "Si": "8 Mn at 2.58 Å and 6 V (4 at 2.99 and 2 at 3.01 Å)"}, "lowest_mixture_of_other_formulas": [{"formula": "Mn5Ge2", "space_group": "Ibam", "share_of_atoms": 0.318, "formation_energy_eV_per_atom": -0.169, "structure_is_from": "the Materials Project"}, {"formula": "Mn2VSi", "space_group": "Fm-3m", "share_of_atoms": 0.318, "formation_energy_eV_per_atom": -0.402, "structure_is_from": "the Materials Project"}, {"formula": "V3Mn4Si", "space_group": "R-3m", "share_of_atoms": 0.227, "formation_energy_eV_per_atom": -0.331, "structure_is_by_analogy": true}, {"formula": "V5Ge2Si", "space_group": "I4/mcm", "share_of_atoms": 0.136, "formation_energy_eV_per_atom": -0.508, "structure_is_by_analogy": true}], "energy_above_that_mixture_meV_per_atom": 30}, "notes_on_the_results": {"notes": ["The formation energy is relative to bcc V, antiferromagnetic δ-Mn (lower in r²SCAN than its usual form), diamond Ge and diamond Si."]}, "run_times": {"relaxation_and_ground_state": ["The learned potential PET-OMat, first guess at the structure, which DFT may not use (8 atoms): 8 s on 4 vCPUs (AMD EPYC).", "r²SCAN single point, 8 runs (8 atoms, spin-polarised): from 38 s (294 k-points, light settings) to 3.2 min (360 k-points, light settings) on 4 vCPUs (Intel Xeon), summing to 14 min.", "r²SCAN relaxation, 4 runs (spin-polarised): from 13 s (8 atoms, 392 k-points, 5 steps) to 34 s (8 atoms, 392 k-points, 7 steps) on 16 vCPUs (Intel Xeon), summing to 95 s.", "r²SCAN single point, 29 runs: from 10 s (8 atoms, 360 k-points, light settings) to 49 s (16 atoms, 196 k-points, spin-polarised, light settings) on 4 vCPUs (Intel Xeon), summing to 13 min.", "r²SCAN single point, 4 runs (16 atoms, spin-polarised, light settings): from 16 s (180 k-points) to 20 s (200 k-points) on 16 vCPUs (Intel Xeon), summing to 73 s.", "r²SCAN single point with band energies (8 atoms, 810 k-points, bands at 207 k-points, spin-polarised): 18 s on 16 vCPUs (Intel Xeon).", "Together these used 2.7 vCPU-hours."]}}